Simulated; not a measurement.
{"formula": "SrPtGa3", "space_group": "Cmcm", "property": "optical response and colour of a metal", "method": {"name": "r²SCAN", "program": "dft", "known_error": "In our tests on 21 metals, its reflectance near 633 nm missed the measured one by 4 percentage points in the median, but by 19 to 28 in copper, TiN and AuAl₂, and in an earlier test by 38 in VN."}, "notes": ["The spectrum is that of independent particles, without local fields or spin–orbit coupling. The free electrons' damping isn't calculated, but taken as 0.1 eV. The transitions between bands are smeared by 0.1 eV, and their lifetimes, which would smooth peaks and dips, are left out.", "A reflectance is a flat surface's at normal incidence, and the colour is that of its mirror reflection in daylight. They and ε are means over polarisations. The film is free-standing and has that mean ε, and the sunlight is AM1.5G. The sphere is far smaller than the wavelength, and a value for a range is a mean over photon energy.", "The lowest plasmon is taken as the first energy at which ε₁ rises through zero with an ε₂ under 2, or under 5 if that zero is sharp. The strongest peak of energy loss can lie far higher. Over 8 eV ε₁ often grazes zero, so the plasmon can be many eV wide, and another zero could have counted. Its energy hasn't been tested against measurement."], "caution": "The crystal's structure or ground state is in some doubt; see the notes after the results.", "structure": {"cell": {"a": 6.35, "b": 10.452, "c": 6.064}, "sites": [["Sr", "4c", 0, 0.2389, 0.25], ["Pt", "4c", 0, 0.8932, 0.25], ["Ga", "4c", 0, 0.6552, 0.25], ["Ga", "8e", 0.2702, 0, 0]], "relaxed_in": "r²SCAN", "starting_structure": "a guess, made by putting other elements into another crystal's structure, and relaxing or resizing it with learned potentials"}, "values": {"unscreened_plasma_energy_of_free_electrons_eV": 4.16, "least_unscreened_plasma_energy_over_polarisations_eV": 3.7, "polarisation_of_plasmon_and_onset": "along c", "lowest_plasmon_eV": 12.75, "interband_onset_eV": null, "reflectance_percent": {"450 nm": 51, "550 nm": 60, "633 nm": 63, "650 nm": 62}, "permittivity_at_633_nm": {"ε1": -7.3, "ε2": 23}, "interband_ε2": {"0.5 eV": 61, "0.75 eV": 55, "1 eV": 38, "1.25 eV": 30, "1.5 eV": 26, "2 eV": 22, "3 eV": 11, "5 eV": 6.5}, "plasmonic_quality_−ε1/ε2_at_633_nm": 0.31, "colour_CIELAB": {"L*": 82, "a*": 0, "b*": 8, "C*": 8}, "sunlight_absorbed_by_an_opaque_piece_percent": 38, "daylight_through_a_10_nm_film_percent": 26, "width_of_hyperbolic_range_eV": 0.0, "absorption_of_a_small_sphere_in_water_um2_per_um3": {"400 to 700 nm": 19, "700 to 1350 nm": 5.0}, "mean_interband_ε2_from_800_to_2500_nm": 41}, "ground_state": {"method": "r²SCAN", "program": "dft", "energy_above_hull_meV_per_atom": 0, "magnetic_order": "none"}, "notes_on_the_results": {"notes": ["The free electrons' plasma energy is 4.16 eV (4.2 along a, 3.7 along b and 4.5 along c). The plasmon is given for light polarised along c, where the crystal conducts best. With the transitions between bands, the lowest plasmon lies at 12.75 eV, where that polarisation's ε₁ rises through zero and ε₂, with the free electrons' part, is 0.75.", "For light polarised along c, the ε₂ of the transitions between bands is already over 1 at 0.3 eV, the lowest energy that is looked at, so no onset is given. A clear window, in which it stays under 1 just above the plasmon, is looked for only where the plasmon lies under 5 eV.", "At 633 nm, depending on the polarisation, it reflects 64% along a, 63% along b and 61% along c, a contrast of 3 points.", "The absorption of a small sphere of it in water has no strong, clear peak between 0.5 and 5 eV, but rises to 82 μm² per μm³ by 5 eV. The sphere's plasmon needs ε₁ near −3.5 and a small ε₂.", "From 3.82 eV to 4.30 eV, ε₁ is negative for one polarisation and positive for another, and that is the widest of several such stretches. But to count as hyperbolic it has to be larger in size than ε₂ in both, and no such range is 0.05 eV wide. Within that stretch it comes nearest at 4.16 eV, where ε is −2.8 + 9.5i along a, 0.65 + 10i along b and −4.0 + 9.6i along c.", "The remaining notes are on the crystal's structure and ground state.", "Learned potentials relaxed some other structures of this formula and put them higher, and DFT didn't calculate them, so one may still be lower."]}, "run_times": {"this_property": ["r²SCAN single point with independent-particle optics (10 atoms, 300 k-points, 150-point k-mesh for the optics, 147 bands, k·p interpolation between the k-points): 76 s on 4 vCPUs (AMD EPYC)."]}}